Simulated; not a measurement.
{"material": "amorphous As₁₅Se₈₅", "nominal_atomic_percent": {"As": 15.0, "Se": 85.0}, "how_its_cells_were_made": "A learned potential (a NEP) cooled 6 melts of about 100 atoms (starting temperature 1200 K) at 0.7 K/ps, under 0.3 GPa, and another, PET-MAD, annealed them. VASP, in r²SCAN+rVV10 without spin, then relaxed each glass's atoms and volume at 0 K. The melts were cooled under a load, which was chosen to bring six trial glasses near their measured densities. So fast a quench leaves more disorder than a real glass has, and the composition may really crystallise or unmix.", "cell": "Number 3 of 6. One cell's values scatter about the glass's.", "atoms_in_the_cell": {"As": 16, "Se": 88}, "structure": {"method": "A learned potential's quench, last relaxed in r²SCAN+rVV10 by our DFT code.", "cubic_cell_side_angstrom": 14.671, "positions_angstrom": {"As": [[1.71, 8.02, 10.44], [1.33, 9.98, 5.32], [2.56, 11.03, 8.55], [5.62, 13.82, 0.12], [1.8, 14.46, 13.38], [9.91, 5.62, 10.53], [0.9, 4.98, 0.54], [11.05, 0.76, 8.29], [6.83, 13.2, 9.53], [14.58, 2.78, 9.0], [11.47, 3.21, 1.09], [0.36, 14.61, 10.29], [6.6, 1.8, 11.43], [5.74, 11.2, 12.34], [1.46, 2.44, 2.71], [10.69, 3.26, 4.38]], "Se": [[10.3, 5.99, 6.3], [8.3, 4.77, 8.93], [13.41, 5.84, 1.13], [6.44, 10.48, 4.54], [1.26, 12.83, 11.7], [10.92, 11.5, 8.82], [12.76, 3.31, 10.48], [7.43, 9.07, 9.57], [14.26, 14.13, 1.97], [10.1, 10.16, 4.63], [13.65, 7.82, 6.0], [2.28, 2.39, 6.22], [11.53, 4.68, 8.94], [10.12, 4.65, 2.5], [3.18, 5.47, 12.75], [4.49, 11.99, 1.18], [0.48, 2.57, 0.51], [0.88, 1.58, 11.99], [9.36, 14.16, 7.09], [12.31, 13.38, 8.66], [6.37, 8.19, 4.12], [10.95, 14.61, 14.53], [11.78, 10.41, 6.17], [0.77, 10.08, 0.66], [9.61, 1.73, 0.55], [1.07, 13.31, 3.57], [4.73, 7.42, 0.91], [7.09, 14.4, 1.98], [6.99, 6.67, 0.5], [3.69, 11.34, 13.76], [11.52, 0.46, 12.32], [12.22, 11.8, 12.36], [9.93, 3.98, 12.32], [8.57, 7.93, 1.67], [6.26, 2.79, 0.04], [9.59, 14.53, 11.12], [8.04, 11.08, 6.16], [8.76, 1.98, 10.34], [4.03, 0.36, 4.06], [0.09, 6.45, 9.51], [6.17, 3.87, 12.59], [4.69, 7.02, 5.34], [6.05, 11.81, 7.8], [13.65, 3.29, 6.79], [7.28, 12.4, 13.66], [10.27, 5.79, 13.84], [1.49, 4.54, 9.38], [4.58, 2.19, 5.55], [13.08, 10.01, 0.72], [0.15, 4.34, 3.54], [3.51, 3.7, 2.24], [6.97, 7.37, 11.13], [0.81, 5.51, 12.87], [14.39, 11.59, 4.54], [5.71, 0.33, 8.25], [12.29, 2.04, 3.09], [8.85, 1.51, 4.22], [3.05, 8.62, 8.57], [6.98, 2.72, 3.39], [2.35, 14.4, 8.92], [0.71, 6.22, 6.52], [12.0, 6.69, 4.8], [3.02, 11.44, 6.23], [3.86, 7.63, 13.44], [12.62, 9.54, 13.15], [1.61, 0.22, 6.76], [2.83, 9.49, 3.49], [5.25, 2.34, 9.52], [0.04, 9.8, 10.48], [1.78, 5.78, 4.44], [12.53, 6.47, 13.68], [6.22, 5.6, 9.8], [9.63, 9.58, 0.34], [10.71, 11.9, 3.07], [0.0, 13.28, 14.46], [0.16, 10.79, 8.35], [6.03, 5.31, 6.25], [1.39, 8.28, 2.09], [12.69, 1.14, 6.48], [10.24, 11.46, 11.23], [9.58, 8.67, 8.71], [5.81, 13.62, 3.83], [4.88, 12.97, 10.94], [7.7, 1.02, 6.53], [8.91, 7.85, 6.57], [9.03, 11.57, 1.48], [7.33, 4.84, 4.32], [4.06, 2.16, 0.48]]}}, "density": {"method": "The volume that VASP's r²SCAN+rVV10 gave after the learned potential's quench.", "known_error": "It was about 4% under the measured density in 32 chalcogenide glasses and films.", "g_per_cm3": 4.29}, "thermal_conductivity": {"method": "Calculated by the harmonic theory of Allen and Feldman, in r²SCAN+rVV10 without spin, by our plane-wave PAW DFT code. That relaxed the cell's atoms again at its volume, to 0.003 eV/Å, and found its force constants by perturbation theory, at 300 eV and Γ. They were interpolated to 4×4×4 wavevectors, with the long-ranged forces of the Born charges. A mode's diffusivity sums its couplings to the others by the heat flux, and we gave that sum's delta function a Gaussian's standard deviation of 0.34 meV, which is four spacings of the lower half of the modes. The modes have Bose–Einstein statistics, and the structure is frozen at every temperature. Anharmonicity, the long free paths of sound waves, any electrons' heat and a film's interfaces are left out.", "known_error": "It usually reads low, and it failed its check on changes. For about 35 chalcogenide glasses and films at room temperature, it gave a median of about 0.75 of the measured value, and 0.6 to 1.15 for eight in ten. Most bulk selenides read about 0.7, as did Ge₂Sb₂Te₅, the best-measured film, while one laboratory's films and two Te-rich glasses mostly read high. It followed the changes among bulk Ge–Ga–Se glasses, but among like tellurides it did worse than assuming none. Other temperatures are unchecked, and many such glasses soften or crystallise below 600 K.", "cautions": ["Some of these results are doubtful; see the notes after them."], "at_300_k_w_per_m_k": 0.145, "along_x_y_and_z_at_300_k_w_per_m_k": [0.134, 0.135, 0.167], "by_temperature_w_per_m_k": {"100 K": 0.134, "150 K": 0.141, "200 K": 0.143, "250 K": 0.145, "300 K": 0.145, "400 K": 0.146, "500 K": 0.147, "600 K": 0.147}, "notes_on_the_results": {"cautions": ["In this cell, some interpolated modes away from Γ are imaginary, and are left out."]}}, "dielectric_response": {"method": "Perturbation theory in r²SCAN+rVV10 by our DFT code, on one shifted k-point, with the ions' part from the harmonic modes at Γ. One soft mode can dominate that part in a cell.", "known_error": "These weren't checked against measurements, and defect levels in a quenched cell's gap can inflate them. In 99 chalcogenide cells the electronic constant was a median 6% above that of a method in VASP, and the static one 9%.", "electronic_dielectric_constant": 8.47, "static_dielectric_constant": 12.8, "mean_born_charges_e": {"As": 1.67, "Se": -0.3}}, "run_times": ["r²SCAN+rVV10 relaxation, perturbation theory with a field and Allen–Feldman sums in our DFT code (104 atoms): 1,142 s on 16 vCPUs (AMD EPYC)."]}